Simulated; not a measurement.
{"formula": "CeRhSi3", "space_group": "I4mm", "property": "Bader charges", "method": {"name": "r²SCAN, with Bader's analysis of the density", "program": "our DFT code", "known_error": "In our tests on over 100 crystals, our DFT code's and VASP's mean charges of an element differed by 0.01 e in the median, and by about 0.3 e at most, in perchlorates, where our DFT code's match a calculation with all the electrons."}, "notes": ["Sites are numbered by element in the order of the structure's list, and are given only where an element's atoms differ by 0.05 e or more.", "A Bader charge is not an oxidation state: in a salt it's usually smaller, and in an alloy it also counts how the atoms share the space.", "Our own script averages the atoms' charges, and gives any maximum of the density on a bond between two like atoms of a non-metal or metalloid to those atoms.", "Electrons between the atoms, as in an electride, count as an atom's unless the density has a maximum there.", "The remaining notes are on the crystal's structure and ground state.", "r²SCAN leaves the 4f electron of trivalent Ce at the Fermi level, which can make an insulator a metal. A partly filled 4f shell has several states in r²SCAN, and a calculation can end in one that is up to 0.1 eV per atom above the lowest.", "r²SCAN can give a metal moments that are too large, or that the real one lacks, and can choose the wrong order."], "structure": {"cell": {"a": 4.223, "c": 9.807}, "sites": [["Ce", "2a", 0, 0, 0], ["Rh", "2a", 0, 0, 0.3429], ["Si", "2a", 0, 0, 0.5841], ["Si", "4b", 0, 0.5, 0.2346]], "relaxed_in": "r²SCAN", "starting_structure": "a calculated one from the Materials Project"}, "values": {"mean_charges_e": {"Ce": 1.53, "Rh": -1.54, "Si": 0.0}, "charges_of_unlike_sites_e": {"Si1": -0.38, "Si2": 0.19}, "mean_basin_volumes_Å3": {"Ce": 19.5, "Rh": 20.8, "Si": 15.7}}, "ground_state": {"method": "r²SCAN", "program": "our DFT code", "energy_above_hull_meV_per_atom": 0, "magnetic_order": "antiferromagnetic"}, "run_times": {"this_property": ["Our DFT code, r²SCAN single point with Bader charges (10 atoms, 576 k-points, spin-polarised): 2.9 min on 16 vCPUs (AMD EPYC)."]}}